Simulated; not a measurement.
{"formula": "SrRuIn4", "space_group": "Cmcm", "property": "Bader charges", "method": {"name": "r²SCAN, with Bader's analysis of the density", "program": "our DFT code", "known_error": "In our tests on over 100 crystals, our DFT code's and VASP's mean charges of an element differed by 0.01 e in the median, and by about 0.3 e at most, in perchlorates, where our DFT code's match a calculation with all the electrons."}, "notes": ["Sites are numbered by element in the order of the structure's list, and are given only where an element's atoms differ by 0.05 e or more.", "A Bader charge is not an oxidation state: in a salt it's usually smaller, and in an alloy it also counts how the atoms share the space.", "Our own script averages the atoms' charges, and gives any maximum of the density on a bond between two like atoms of a non-metal or metalloid to those atoms.", "Electrons between the atoms, as in an electride, count as an atom's unless the density has a maximum there."], "structure": {"cell": {"a": 4.515, "b": 17.474, "c": 7.455}, "sites": [["Sr", "4c", 0, 0.3772, 0.25], ["Ru", "4c", 0, 0.7256, 0.25], ["In", "4a", 0, 0, 0], ["In", "4c", 0, 0.5736, 0.25], ["In", "8f", 0, 0.1879, 0.0504]], "relaxed_in": "r²SCAN", "starting_structure": "a calculated one from the Alexandria database"}, "values": {"mean_charges_e": {"Sr": 1.34, "Ru": -0.99, "In": -0.09}, "charges_of_unlike_sites_e": {"In1": -0.37, "In2": -0.09, "In3": 0.06}, "mean_basin_volumes_Å3": {"Sr": 19.8, "Ru": 23.1, "In": 26.0}}, "ground_state": {"method": "r²SCAN", "program": "our DFT code", "energy_above_hull_meV_per_atom": 123, "magnetic_order": "none"}, "run_times": {"this_property": ["Our DFT code, r²SCAN single point with Bader charges (12 atoms, 360 k-points): 25 s on 16 vCPUs (Intel Xeon)."]}}